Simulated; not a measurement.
{"formula": "Bi3SeBr7", "space_group": "P3m1", "property": "effective masses", "method": {"name": "r²SCAN+rVV10 without spin–orbit coupling or phonons, as the bare bands' conductivity masses, averaged over each edge's carriers at 300 K", "program": "The DFT code and BoltzTraP2 26.3.1"}, "notes": ["A carrier's mass is the harmonic mean over directions.", "The distance to the next band is the least at one k-point, among the states within 0.1 eV of the edge.", "Spin–orbit coupling on its heavy atoms can change the masses markedly.", "The remaining notes are on the crystal's structure and ground state.", "Without spin–orbit coupling, the gap in r²SCAN+rVV10 of a compound of Pb, Bi or Po can be far wider than the real one, as it is in PbTe and Bi₂Te₃.", "With spin–orbit coupling a gap in r²SCAN+rVV10 is usually too narrow, so it needn't be nearer the real one than the gap without."], "caution": "Some of these results are doubtful; see the notes after them.", "structure": {"cell": {"a": 8.219, "c": 6.372}, "sites": [["Bi", "3d", 0.1618, 0.8382, 0], ["Se", "1a", 0, 0, 0.2548], ["Br", "1b", "1/3", "2/3", 0.7138], ["Br", "3d", 0.5015, 0.4985, 0.249], ["Br", "3d", 0.8341, 0.1659, 0.7344]], "relaxed_in": "r²SCAN+rVV10", "starting_structure": "a calculated one, made by putting other elements into a structure from the Materials Project or the Crystallography Open Database and relaxing it with the learned potential PET-OMat"}, "values": {"electron_mass_mₑ": 0.46, "electron_masses_by_direction_mₑ": {"in the ab plane": 0.32, "along c": 4.4}, "electron_density_of_states_mass_mₑ": 0.68, "effective_density_of_conduction_states_at_300_K_per_cm3": 1.4e+19, "conduction_bottom_at": "A", "distance_to_the_next_conduction_band_eV": 0.51, "hole_mass_mₑ": 3.4, "hole_masses_by_direction_mₑ": {"in the ab plane": 2.7, "along c": 8.1}, "hole_density_of_states_mass_mₑ": 7.7, "effective_density_of_valence_states_at_300_K_per_cm3": 5.3e+20, "valence_top_at": "H", "distance_to_the_next_valence_band_eV": 0.09}, "ground_state": {"method": "r²SCAN+rVV10", "program": "dft", "energy_above_hull_meV_per_atom": 6, "magnetic_order": "none"}, "notes_on_the_results": {"on_the_method": {"known_error": "We have no test on bands as narrow as its holes', whose masses depend strongly on the functional, and whose real carriers often hop as small polarons."}}, "run_times": {"this_property": ["r²SCAN+rVV10 single point with band energies (11 atoms, 36 k-points, bands at 26 k-points): 17 s on 4 vCPUs (AMD EPYC).", "r²SCAN+rVV10 single point with band energies, 4 runs (11 atoms, 36 k-points): from 13 s (bands at 191 k-points) to 31 s (bands at 320 k-points) on 16 vCPUs, summing to 87 s.", "BoltzTraP2, band interpolation and Boltzmann transport (11 atoms, 4 bands, 351 irreducible k-points): 3 s on 4 vCPUs (Intel Xeon).", "Together these used 25 vCPU-minutes."]}}